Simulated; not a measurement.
{"material": "Pnma Ni₂Si(101) on Pm-3m RuAl(111)", "family": "joints between two conductors", "design": {"substrate": "RuAl", "film": "Ni2Si", "fit": 1}, "method": "One abrupt interface between two stoichiometric slabs in vacuum, at 0 K, with the film strained to the substrate. Indices are on the axes of each space group's standard setting. Each crystal was relaxed beforehand in r²SCAN+rVV10 in VASP. The learned potential PET-MAD ranked its faces and endings, and with D3 chose the arrangement, and but for magnetic metals and some other magnets set the film's thinning and inner displacements and each slab's far face, which DFT holds as they are. r²SCAN+rVV10 in our DFT code (PAW, 480 eV, dipole correction) relaxed up to 6 Å on each side of the interface, and the same atoms of each slab alone, for up to three pairs of endings. The values are those of the pair with the highest work of separation less the cost of its two cuts, which is the potential's less what the bare slabs gain in DFT.", "check_against_measurements": {"summary": "The works were compared with published values for 30 pairs. The 6 pairs of solid elements, whose values rest on estimated surface energies, were 0.27 J/m² off (root mean square), but the 24 of a metal on a carbide, nitride or boride, mostly measured as liquid drops and then raised by 28% (the median by which the solid metals' calculated surface energies exceed their liquids' measured surface tensions), were 1.3 J/m² too high on average, and their differences hardly beat predicting none (1.15 against 1.26 J/m²). The work functions of 41 faces, nearly all of elements, were 0.31 eV off, and 0.11 eV too low on average. Works between other compounds, and the distance, are unchecked. About a fifth of the library was added after this comparison: most of its magnets, ordered alloys and semimetals, every crystal of over 24 atoms, and those with Pr, Nd or a noble gas.", "properties": {"work of separation": {"bar": "missed, with an error in a change of 1.18 J/m², against a bar of 0.45 and 1.44 for predicting no change", "least_change_taken_as_resolved": "1.45 J/m²"}, "contact potential": {"bar": "missed, with an error in a change of 0.41 eV, against a bar of 0.30 and 0.82 for predicting no change", "least_change_taken_as_resolved": "0.45 eV"}}}, "warnings": ["Nothing tests how far the two crystals would react in time, or whether this interface could be grown. Other faces, endings or oxygen contents can give very different values."], "caution": "Some of these results are doubtful; see the notes after them.", "substrate": {"formula": "RuAl", "space_group": "Pm-3m", "lattice_lengths_A": [2.979, 2.979, 2.979], "face": "(111)", "cells_in_the_ending": 1, "outer_planes_before_relaxing": "Ru, Al at 0.9 Å, Ru at 1.7 Å, Al at 2.6 Å", "on_the_relaxed_bare_face": "each element's outermost atom lies at a depth of 0.0 Å for Ru and 0.7 Å for Al", "bare_work_function_eV": 4.56}, "film": {"formula": "Ni2Si", "space_group": "Pnma", "lattice_lengths_A": [4.913, 3.698, 6.996], "face": "(101)", "cells_in_the_ending": 1, "outer_planes_before_relaxing": "Ni₂Si, NiSi at 0.8 Å, NiSi at 1.8 Å, Ni₂Si at 2.4 Å", "on_the_relaxed_bare_face": "each element's outermost atom lies at a depth of 0.0 Å for Si and 0.2 Å for Ni", "note": "The lattice lengths are the unstrained crystal's, and the bare levels the strained film's.", "bare_work_function_eV": 4.93}, "fit": "2 cells of Ni₂Si(101) on 4 of RuAl(111), with [010] along [1-21], in 61.5 Å² and 128 atoms; the film is strained by −1.4% and −1.5% in the plane and +1.8% along its normal", "values": {"work_of_separation_J_per_m2": 4.92, "shortest_distance_across_A": 2.33, "contact_potential_eV": 0.37}, "standard_errors": {"work_of_separation_J_per_m2": 0.19, "contact_potential_eV": 0.05, "shortest_distance_across_A": 0.01}, "definitions": {"work_of_separation_J_per_m2": "The energy to part the interface into two relaxed slabs, with the film still strained.", "shortest_distance_across_A": "The shortest distance between an atom of the substrate and one of the film.", "contact_potential_eV": "The film's work function less the substrate's, on the bare faces that join.", "standard_errors": "Rough allowances for tied endings, a field in a slab, charge in r²SCAN's bands or a semimetal's gap on the k-mesh. They aren't statistical, and leave out the method's own error."}, "search": ["the learned potential PET-MAD, with D3's dispersion, relaxed 96 placings of 6 pairs of endings, and has a work of separation of 5.23 J/m² for this one", "RuAl ends, before relaxing and in one cell of its face, in Ru, Al at 0.9 Å, Ru at 1.7 Å, Al at 2.6 Å", "Ni₂Si ends, before relaxing and in one cell of its face, in Ni₂Si, NiSi at 0.8 Å, NiSi at 1.8 Å, Ni₂Si at 2.4 Å"], "other_endings": ["in the same DFT with Ni₂Si ending in NiSi, Ni₂Si at 0.7 Å, Ni at 1.2 Å, NiSi at 2.2 Å, which ranks 0.13 J/m² behind: contact potential +0.48 eV and work of separation 4.54 J/m², with a bare work function of 5.04 eV for Ni₂Si and Si–Ru nearest across (its joined cell's furthest atom, of Si, moved 1.37 Å; less sure, for a rearranged joined cell and the start of a reaction or of mixing)", "in the same DFT with Ni₂Si ending in NiSi, Ni₂ at 0.5 Å, NiSi at 1.0 Å, NiSi at 2.1 Å, which ranks 0.30 J/m² behind: contact potential +0.43 eV and work of separation 4.42 J/m², with a bare work function of 5.00 eV for Ni₂Si and Si–Ru nearest across (its joined cell's furthest atom, of Si, moved 0.73 Å)", "another pair of endings ties with the first, in this ranking or in the potential's alone, so its values could have come first"], "bonding": "shortest distance across 2.33 Å (Si–Ru, the film's atom first); contacts within 1.17 times their covalent radii and 0.7 Å of both atoms' shortest: Si–Ru 22.8 per nm² at 2.33–2.72 Å, Ni–Ru 26.0 per nm² at 2.35–2.92 Å, Ni–Al 4.9 per nm² at 2.44–2.48 Å", "structure": {"cell_A": [[0.0, 7.296, 0.0], [-8.425, 0.0, 0.0], [0.0, 0.0, 38.4]], "symbols": "Al Ru Al Ru Al Ru Al Ru Al Ru Al Ru Al Ru Al Ru Al Ru Al Ru Al Ru Al Ru Al Ru Al Ru Al Ru Al Ru Al Ru Al Ru Al Ru Al Ru Al Ru Al Ru Al Ru Al Ru Al Ru Al Ru Al Ru Al Ru Ni Ni Si Ni Ni Ni Si Si Ni Ni Ni Si Ni Ni Si Ni Ni Ni Si Si Ni Ni Ni Si Ni Ni Si Ni Ni Ni Si Si Ni Ni Ni Si Ni Ni Si Ni Ni Ni Si Si Ni Ni Ni Si Ni Ni Si Ni Ni Ni Si Si Ni Ni Ni Si Ni Ni Si Ni Ni Ni Si Si Ni Ni Ni Si", "substrate_atoms": 56, "positions_from_the_learned_potential_A": [[-2.11, 1.21, 7.32], [-6.32, 3.65, 8.03], [-4.21, 2.43, 8.94], [-2.11, 1.22, 9.8], [-6.32, 3.65, 10.63], [-4.21, 2.43, 11.5], [-2.11, 1.22, 12.35], [-6.32, 3.65, 13.21], [-4.22, 2.43, 14.05], [-2.1, 1.21, 14.9], [-6.32, 3.68, 15.79], [-4.25, 2.42, 16.65], [-2.1, 1.18, 17.37], [-4.16, 7.29, 18.35], [-4.21, 4.86, 7.32], [-0.0, 7.29, 8.03], [-6.32, 6.08, 8.94], [-4.21, 4.86, 9.8], [-0.0, 7.3, 10.63], [-6.32, 6.08, 11.5], [-4.21, 4.86, 12.35], [-8.42, 7.29, 13.21], [-6.32, 6.09, 14.12], [-4.22, 4.86, 14.9], [-8.4, 0.0, 15.8], [-6.33, 6.09, 16.8], [-4.24, 4.87, 17.4], [-6.29, 3.73, 18.52], [-6.32, 1.21, 7.32], [-2.11, 3.65, 8.03], [-8.42, 2.43, 8.94], [-6.32, 1.22, 9.8], [-2.11, 3.65, 10.63], [-8.42, 2.43, 11.5], [-6.32, 1.22, 12.35], [-2.1, 3.65, 13.19], [-8.42, 2.44, 14.07], [-6.33, 1.22, 14.92], [-2.11, 3.63, 15.73], [-8.4, 2.45, 16.71], [-6.33, 1.23, 17.45], [-8.42, 0.02, 18.53], [-8.42, 4.86, 7.32], [-4.21, 7.29, 8.03], [-2.11, 6.08, 8.94], [-0.0, 4.86, 9.8], [-4.21, 7.3, 10.63], [-2.11, 6.08, 11.5], [0.0, 4.86, 12.35], [-4.22, 7.29, 13.2], [-2.1, 6.07, 14.05], [-8.41, 4.87, 14.93], [-4.23, 7.28, 15.75], [-2.08, 6.06, 16.65], [-0.01, 4.87, 17.47], [-2.18, 3.54, 18.26], [-7.73, 0.56, 31.08], [-0.95, 6.03, 30.4], [-5.68, 0.55, 30.15], [-4.44, 6.03, 29.88], [-2.63, 0.55, 30.0], [-6.98, 6.03, 29.62], [-0.4, 0.56, 29.21], [-2.55, 6.03, 28.63], [-4.28, 0.55, 28.17], [-0.31, 6.03, 27.79], [-6.91, 0.55, 27.84], [-5.56, 6.03, 27.68], [-1.96, 0.56, 27.3], [-3.58, 6.02, 26.48], [-8.42, 0.56, 26.11], [-7.07, 6.02, 25.94], [-5.23, 0.55, 25.88], [-1.23, 6.04, 25.5], [-2.95, 0.55, 25.23], [-5.48, 6.02, 24.22], [-6.99, 0.64, 24.09], [-3.04, 6.06, 23.82], [-1.09, 0.61, 23.75], [-8.2, 6.04, 23.88], [-4.58, 0.61, 23.26], [-6.99, 5.4, 22.13], [-2.6, 0.53, 22.03], [-1.12, 6.05, 22.1], [-0.03, 0.78, 21.21], [-4.61, 5.87, 21.87], [-6.3, 0.19, 21.72], [-8.22, 5.78, 20.27], [-2.16, 1.22, 19.83], [-6.07, 6.15, 19.67], [-4.34, 0.5, 20.66], [-2.12, 6.18, 19.0], [-7.73, 4.2, 31.08], [-0.95, 2.38, 30.4], [-5.68, 4.2, 30.15], [-4.44, 2.38, 29.88], [-2.63, 4.2, 30.0], [-6.98, 2.38, 29.62], [-0.4, 4.2, 29.21], [-2.55, 2.38, 28.63], [-4.28, 4.2, 28.17], [-0.31, 2.38, 27.79], [-6.91, 4.2, 27.84], [-5.56, 2.38, 27.68], [-1.96, 4.2, 27.3], [-3.58, 2.38, 26.48], [-8.42, 4.21, 26.11], [-7.07, 2.37, 25.94], [-5.23, 4.19, 25.88], [-1.23, 2.39, 25.5], [-2.95, 4.2, 25.23], [-5.26, 2.34, 24.55], [-7.04, 4.08, 24.2], [-2.97, 2.37, 23.8], [-1.13, 4.19, 23.78], [-8.23, 2.41, 23.21], [-4.65, 4.11, 23.39], [-6.15, 2.37, 22.39], [-2.79, 4.48, 22.14], [-1.52, 2.56, 21.88], [-7.85, 3.39, 20.92], [-3.88, 2.7, 21.33], [-5.69, 3.99, 20.83], [-0.17, 2.37, 19.1], [-1.5, 4.4, 20.35], [-6.43, 1.49, 19.87], [-3.87, 4.81, 19.8], [-4.23, 2.39, 19.03]], "relaxed_positions_A": [[-2.11, 1.21, 7.32], [-6.32, 3.65, 8.03], [-4.21, 2.43, 8.94], [-2.11, 1.22, 9.8], [-6.32, 3.65, 10.63], [-4.21, 2.43, 11.5], [-2.11, 1.22, 12.35], [-6.32, 3.66, 13.22], [-4.21, 2.44, 14.06], [-2.1, 1.21, 14.91], [-6.31, 3.69, 15.81], [-4.23, 2.41, 16.67], [-2.08, 1.2, 17.38], [-4.16, 7.29, 18.36], [-4.21, 4.86, 7.32], [0.0, 7.29, 8.03], [-6.32, 6.08, 8.94], [-4.21, 4.86, 9.8], [-0.0, 7.3, 10.63], [-6.32, 6.08, 11.5], [-4.21, 4.86, 12.35], [-8.41, 7.31, 13.23], [-6.31, 6.09, 14.12], [-4.21, 4.87, 14.91], [-8.4, 0.01, 15.82], [-6.32, 6.12, 16.82], [-4.24, 4.87, 17.4], [-6.29, 3.75, 18.52], [-6.32, 1.21, 7.32], [-2.11, 3.65, 8.03], [-8.42, 2.43, 8.94], [-6.32, 1.22, 9.8], [-2.11, 3.65, 10.63], [-8.42, 2.43, 11.5], [-6.32, 1.22, 12.35], [-2.1, 3.66, 13.21], [-8.42, 2.45, 14.08], [-6.33, 1.23, 14.93], [-2.09, 3.64, 15.74], [-8.39, 2.46, 16.71], [-6.32, 1.26, 17.48], [-8.41, 0.02, 18.56], [-8.42, 4.86, 7.32], [-4.21, 7.29, 8.03], [-2.11, 6.08, 8.94], [-0.0, 4.86, 9.8], [-4.21, 7.3, 10.63], [-2.11, 6.08, 11.5], [0.0, 4.86, 12.35], [-4.22, 7.3, 13.21], [-2.1, 6.08, 14.05], [-8.4, 4.89, 14.94], [-4.22, 7.29, 15.76], [-2.08, 6.06, 16.65], [-0.0, 4.88, 17.48], [-2.17, 3.58, 18.27], [-7.72, 0.57, 31.16], [-0.93, 6.04, 30.48], [-5.66, 0.57, 30.23], [-4.42, 6.04, 29.97], [-2.61, 0.57, 30.08], [-6.96, 6.04, 29.7], [-0.38, 0.57, 29.29], [-2.54, 6.04, 28.72], [-4.26, 0.57, 28.25], [-0.29, 6.04, 27.88], [-6.89, 0.57, 27.93], [-5.54, 6.04, 27.77], [-1.94, 0.57, 27.39], [-3.56, 6.04, 26.57], [-8.4, 0.57, 26.19], [-7.05, 6.04, 26.03], [-5.21, 0.56, 25.96], [-1.21, 6.06, 25.59], [-2.93, 0.57, 25.32], [-5.49, 6.04, 24.27], [-7.01, 0.66, 24.19], [-3.05, 6.08, 23.88], [-1.12, 0.62, 23.81], [-8.21, 6.06, 23.91], [-4.6, 0.63, 23.29], [-7.03, 5.4, 22.15], [-2.61, 0.55, 22.07], [-1.15, 6.05, 22.14], [-0.02, 0.79, 21.27], [-4.65, 5.84, 21.89], [-6.29, 0.2, 21.76], [-8.26, 5.77, 20.3], [-2.16, 1.27, 19.86], [-6.09, 6.17, 19.66], [-4.33, 0.47, 20.66], [-2.12, 6.18, 19.01], [-7.72, 4.22, 31.16], [-0.93, 2.4, 30.48], [-5.66, 4.22, 30.23], [-4.42, 2.39, 29.97], [-2.61, 4.22, 30.08], [-6.96, 2.39, 29.7], [-0.38, 4.22, 29.29], [-2.54, 2.4, 28.72], [-4.26, 4.22, 28.25], [-0.29, 2.4, 27.88], [-6.89, 4.22, 27.93], [-5.54, 2.39, 27.77], [-1.94, 4.22, 27.39], [-3.56, 2.39, 26.57], [-8.4, 4.22, 26.19], [-7.05, 2.39, 26.03], [-5.21, 4.21, 25.96], [-1.21, 2.41, 25.59], [-2.93, 4.22, 25.32], [-5.3, 2.35, 24.59], [-7.05, 4.1, 24.27], [-2.99, 2.38, 23.89], [-1.15, 4.21, 23.86], [-8.26, 2.42, 23.3], [-4.65, 4.12, 23.48], [-6.19, 2.38, 22.44], [-2.8, 4.46, 22.2], [-1.53, 2.56, 21.95], [-7.88, 3.38, 20.94], [-3.9, 2.67, 21.39], [-5.71, 3.97, 20.84], [-0.15, 2.39, 19.09], [-1.54, 4.37, 20.39], [-6.43, 1.53, 19.92], [-3.89, 4.79, 19.81], [-4.23, 2.4, 19.06]], "largest_force_eV_per_A": 0.015}, "notes_on_the_results": {"warnings": ["The joined cell has rearranged, moving an atom of Si in Ni₂Si by 1.7 Å, and another search could end elsewhere."]}, "run_times": ["structure search with the learned potential PET-MAD and D3 (128 atoms): 574 s on 16 vCPUs (AMD EPYC).", "r²SCAN+rVV10 relaxation of a slab in our DFT code, 7 runs (56 to 128 atoms): 50 to 237 s each on 16 vCPUs (AMD EPYC).", "r²SCAN+rVV10 single point of a slab in our DFT code, 7 runs (56 to 128 atoms): 41 to 414 s each on 16 vCPUs (AMD EPYC)."]}